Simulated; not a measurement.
{"formula": "VAuGa", "space_group": "P4/nmm", "property": "surface energy and work function", "of": {"face": "(0 0 1)", "termination": "Au, with Ga at 1.44 Å beneath it as cut"}, "method": {"name": "r²SCAN on a slab", "program": "dft", "known_error": "In our r²SCAN tests on four faces of Fe and Ni, work functions were 0.25 to 1.0 eV too low, and Fe's mean surface energy matched measurement; other magnets' are untested."}, "notes": ["The slab was started in the crystal's magnetic order, and no other was tried at the face.", "The surface stress is rough: in our test on one face of a metal, it went from 0.8 to 1.9 N/m with the mesh and the thickness.", "The moments are sizes, for each element's outermost atoms, however deep those lie. Each is within a sphere whose radius is about 0.4 of its atom's shortest bond, so a change in that bond at the face changes the value by that alone.", "The cut breaks 38.8 Au–Au (3.04 Å) bonds per nm², for the two new faces together.", "The slab is bare and stoichiometric. A learned potential (PET-OMat) chose its cut and starting positions, from which r²SCAN relaxed it. A reconstruction may have been missed, and no other thickness was tried.", "The values leave out spin–orbit coupling."], "caution": "The crystal's structure or ground state is in some doubt; see the notes after the results.", "values": {"surface_energy_J_per_m2": 1.09, "work_function_eV": 4.45, "tensile_surface_stress_averaged_over_directions_N_per_m": -0.7, "outer_atoms_move_out_from_slab_middle_A": {"Au": -0.08}, "moment_within_spheres_of_topmost_atoms_μB": {"V": 1.42}, "their_moment_within_spheres_in_the_crystal_μB": {"V": 1.36}}, "structure": {"origin_choice": 2, "cell": {"a": 3.209, "c": 9.017}, "sites": [["V", "2c", 0.25, 0.25, 0.0664], ["Au", "2c", 0.25, 0.25, 0.3876], ["Ga", "2c", 0.25, 0.25, 0.7721]], "relaxed_in": "r²SCAN", "starting_structure": "a calculated one from the Alexandria database", "slab": {"atoms": 12, "thickness_A": 18.0, "surface_cell": {"a": 3.21, "b": 3.21, "gamma": 90.0}}}, "ground_state": {"method": "r²SCAN", "program": "dft", "energy_above_hull_meV_per_atom": 40, "magnetic_order": "antiferromagnetic"}, "notes_on_the_results": {"notes": ["The remaining notes are on the crystal's structure and ground state.", "Only some starts reach its moments, and DFT often gives such a metal moments that the real one lacks, so this one's may not be real.", "Against the structure on which the magnetic orders were first compared, the lowest one's relaxation strains the crystal by up to 1.2%."]}, "run_times": {"this_property": ["The learned potential PET-OMat, first guess at the structure, which DFT may not use (6 atoms): 8 s on 4 vCPUs (AMD EPYC).", "The learned potential PET-OMat, screening and relaxations of candidate slabs, 3 runs (at most 96 atoms): from 32 s (1 face) to 2.1 min (14 faces) on 16 vCPUs, summing to 3.5 min.", "r²SCAN relaxation in a fixed cell, 5 runs (spin-polarised, cell with vacuum): from 16 s (12 atoms, 144 k-points, 5 steps) to 4.5 min (48 atoms, 24 k-points, 5 steps) on 16 vCPUs (Intel Xeon), summing to 13 min.", "r²SCAN single point, 9 runs (spin-polarised): from 25 s (6 atoms, 2,244 k-points) to 3.8 min (48 atoms, 54 k-points, cell with vacuum) on 16 vCPUs, summing to 13 min.", "Together these used 8.0 vCPU-hours.", "These runs were for 5 cuts of its faces together."]}}